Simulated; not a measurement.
{"what": "Modifying a surface, as before an etch: added Br, on bare Mo(211)", "coverage": "4 Br atoms in the cell, which is 4.1 per nm², or 1/2 for each (1×1) cell of the unreconstructed face", "series": "The coverage changes, through 1, 2, 4, 6, 8, 12 and 16 in the cell.", "method": "Plane-wave PAW DFT in our DFT code, with a smooth cutoff centred on 570 eV, a shifted 3×4 mesh, a dipole correction, and Gaussian smearing of 0.2 eV, extrapolated to zero. Slabs and gases were relaxed in r²SCAN+rVV10. RPBE and rev-vdW-DF2 are single points on the r²SCAN+rVV10 structures and lattice, and of those only rev-vdW-DF2 has dispersion. The cell keeps the untreated lattice, so a modified layer can be strained. Energies have no zero-point, thermal or spin–orbit terms, and none is a barrier. Each slab's energy had a search for lower electronic states, spin-polarised ones included. Each gas is the lowest of a few shapes, in each functional's own lowest spin, which needn't be the measured ground state.", "starting_surface": "Mo₆₄, over 96.8 Å². The slab was cut from the bulk crystal, with 8 atomic layers. The lowest 3 are held at the bulk's places.", "search": "Basin hopping with short anneals, on the learned potentials PET-MAD-XS and PET-MAD-S (1.6), which have no spin, tried 5,721 structures, with the added atoms on the surface, in its bonds and beneath it. The lowest structures with other added elements were also tried here, first on a learned potential. The surface's own atoms could move, but none was added or lost. A structure didn't count if a molecule had come off, if two like added atoms had bonded, if one lay among the held atoms, or if it stood over 6 Å above the starting top. DFT calculated 11 of them and relaxed 3, with PET-MAD-S choosing the optimiser's steps. 2 others went uncalculated, for want of time. The lowest in this cell needn't be the real surface's form, nor one that it can reach.", "known_errors": "This kind's check against measurements passed for structures, and missed for energies and levels. In r²SCAN+rVV10, 25 bond lengths of adatoms on metals, Si and Ge were off by a mean 1.3% (0.03 Å), and the commonest site was right in all 30 layers, though for I on Ni(100) the lowest structure was a rebuilt one, and not the measured overlayer. It overbound H, O, Cl and I on metals by a mean 12% of the bond to the free atom (0.41 eV in 14 cases, against a mark of 8%), and by 28% in the four with a halogen. On those 14, rev-vdW-DF2 erred by 12% and RPBE by 5%. They take the lowest calculated coverage, which can be below the measured one. In r²SCAN+rVV10, eight changes of a work function, ionisation energy or electron affinity were off by a mean 38% (0.51 eV, against a mark of 25%), and 11 of 12 measured signs were right. The largest error was 87% (2.6 eV), for O on diamond, where the search found a rebuilt layer that the real surface needn't have. Against nine measured enthalpies of reactions among main-group gases, the bare electronic energies were off by a mean 2% (0.16 eV) in r²SCAN+rVV10, 8% in RPBE, 5% in rev-vdW-DF2 and 2% in HSE06. Against four of tungsten's fluorides, which also lack spin–orbit coupling, r²SCAN+rVV10 overbound by a mean 7% (0.9 eV). Removal energies haven't been checked against measurements, and aren't etch rates. They can jump by several eV between coverages, with how well the hole heals. Of about 1,600 whose remaining atoms another calculation also reached, a fifth were over 10% lower with the rest in its lowest known form. RPBE's removal energies can be far below the others'. In one test each on Si, TiN and HfO₂, relaxing the slabs in RPBE at its own volume raised them by 1, 5 and 19% (up to 0.65 eV), which closed under a fifth of that difference. A second search, twice as hard and from another seed, ended over 0.05 eV a cell above or below the first in 3 of 78 plain overlayers, and in 33 of 76 rebuilt layers. Those 33 differed by a median 3% of the mean reaction energy (0.04 eV), and four by over 10%. On the same structures and one k-point, VASP differed from our DFT code by a mean 0.7% in both 173 reaction energies (0.01 eV) and 100 removal energies (0.03 eV).", "doubts": ["Some of these results are doubtful; see the notes after them."], "lowest_structure_in_r²SCAN+rVV10": "The added atoms lie on the surface, and break none of its back bonds.", "reaction_energies_eV (negative is downhill)": [{"reaction": "1/2 Br₂(g) → Br(surface)", "mean_from_the_starting_surface": {"r²SCAN+rVV10": -3.34, "RPBE": -2.69, "rev-vdW-DF2": -3.06}, "methods_on_its_sign": "they agree", "mean_from_2_to_4_in_the_cell": {"r²SCAN+rVV10": -3.37, "RPBE": -2.68, "rev-vdW-DF2": -3.08}}, {"reaction": "Br(g) → Br(surface)", "mean_from_the_starting_surface": {"r²SCAN+rVV10": -4.51, "RPBE": -3.81, "rev-vdW-DF2": -4.31}, "methods_on_its_sign": "they agree"}, {"reaction": "HBr(g) → Br(surface) + 1/2 H₂(g)", "mean_from_the_starting_surface": {"r²SCAN+rVV10": -2.82, "RPBE": -2.22, "rev-vdW-DF2": -2.62}, "methods_on_its_sign": "they agree"}], "taking_off_an_atom": {"about": "The energy to take one atom of the surface into the gas, alone or with ligands from within 5 Å. PET-MAD-S ranked up to 12 unlike atoms that have enough within that reach, mostly with only their own and the nearest others, and DFT relaxed what the easiest of those left behind. That had no further search, so each value is an upper bound on its reaction's energy in this cell. A lone atom was taken from a modified site. Bonds and moves are net changes, since a like atom can drop into the hole. Only these products were tried.", "from_this_surface": [{"leaves_as": "Mo(g)", "its_unpaired_electrons_in_r²SCAN+rVV10": 6, "energy_eV": {"r²SCAN+rVV10": 7.14, "RPBE": 6.73, "rev-vdW-DF2": 7.82}, "methods_on_the_sign": "they agree", "bonds_cut": {"Mo–Mo": 5, "Mo–Br": 1}, "net_bonds_gained_by_the_rest": {"Mo–Br": 1}, "atoms_tried": 2, "largest_move_of_the_rest_Å": 1.36, "doubts": ["Some of these results are doubtful; see the notes after them."], "notes_on_the_results": {"doubts": ["It's magnetic in r²SCAN+rVV10 (1.1 μB over all atoms) but hardly or not at all in RPBE, so that may be r²SCAN's known excess of magnetism."]}}], "from_the_starting_surface": [{"leaves_as": "Mo(g)", "its_unpaired_electrons_in_r²SCAN+rVV10": 6, "energy_eV": {"r²SCAN+rVV10": 7.0, "RPBE": 6.47, "rev-vdW-DF2": 7.65}, "methods_on_the_sign": "they agree", "bonds_cut": {"Mo–Mo": 5}, "atoms_tried": 3, "largest_move_of_the_rest_Å": 0.06, "doubts": ["Some of these results are doubtful; see the notes after them."], "notes_on_the_results": {"doubts": ["It's magnetic in r²SCAN+rVV10 (1.6 μB over all atoms) but hardly or not at all in RPBE, so that may be r²SCAN's known excess of magnetism.", "In r²SCAN+rVV10 the program warned of: unconfirmed state.", "In RPBE the program warned of: unconfirmed state.", "In rev-vdW-DF2 the program warned of: unconfirmed state."]}}]}, "the_modified_layer": {"about": "All in r²SCAN+rVV10, as means over each group. For the surface's own atoms, two numbers are the values before and after the modification. Bonds are judged by distance. A back bond joins two of the starting surface's atoms, other than H and terminal groups, and counts as broken once it's 25% longer or another atom has gone into it. ICOHP (more negative for a stronger covalent bond, and not a bond energy) and the bond order ICOBI come from our DFT code's own, still provisional projection, and compare only between bonds of the same elements. Bader's charges are left out where their basins are in doubt. Löwdin's depend on the projection, and show only trends.", "added_atoms": [{"atoms": "4 Br, bonded to 2 Mo", "height_over_those_Å": 2.17, "Bader_charge_e": -0.55, "Löwdin_charge_e": -0.26, "Br–Mo": {"length_Å": 2.596, "ICOHP_eV": -2.58, "ICOBI": 0.42}}], "lowest_and_highest_added_atom_over_the_starting_top_Å": [2.24, 2.24], "mean_distance_to_the_nearest_like_added_atom_Å": {"Br": 4.44}, "the_surface's_atoms": [{"atoms": "8 Mo, bonded to 1 Br of the added atoms", "rise_Å": 0.07, "Bader_charge_e": [-0.16, 0.11], "change_of_Löwdin_charge_e": 0.11, "back_bonds_an_atom": {"before": 5.0, "kept": 5.0}, "kept_back_bonds": {"to": "Mo", "length_Å": [2.644, 2.674], "ICOHP_eV": [-2.58, -2.42], "ICOBI": [0.743, 0.691]}}], "broken_back_bonds_in_the_cell": 0, "the_cell's_net_and_summed_absolute_moments_μB": {"before": [0.0, 1.5], "after": [-0.0, 0.9], "note": "0.9 of that last sum lies on the held atoms at the slab's back, and not in the modified layer."}}, "levels_eV": {"work_function_before_and_after": {"r²SCAN+rVV10": [4.2, 4.71], "RPBE": [3.93, 4.5], "rev-vdW-DF2": [4.35, 4.79]}, "its_change": {"r²SCAN+rVV10": 0.51, "RPBE": 0.56, "rev-vdW-DF2": 0.44}}, "other_structures": {"others_that_r²SCAN+rVV10_relaxed_to_within_0.01_to_0.2_eV_a_cell": 1}, "structure": {"about": "Relaxed in r²SCAN+rVV10, in Cartesian Å, and without its 32 deepest atoms.", "cell": [[10.891, 0.0, 0.0], [0.0, 8.893, 0.0], [0.0, 0.0, 28.0]], "added": ["Br 5.00 8.89 13.02", "Br 5.00 4.45 13.02", "Br 10.44 4.45 13.02", "Br 10.44 0.00 13.02"], "others": ["Mo 3.57 0.00 10.87", "Mo 3.57 4.45 10.87", "Mo 9.01 4.45 10.87", "Mo 9.01 0.00 10.87", "Mo 6.43 0.00 10.84", "Mo 6.43 4.45 10.84", "Mo 0.98 4.45 10.84", "Mo 0.98 0.00 10.84", "Mo 7.27 2.22 9.71", "Mo 1.82 2.22 9.71", "Mo 7.27 6.67 9.71", "Mo 1.82 6.67 9.71", "Mo 4.49 2.22 9.69", "Mo 9.94 6.67 9.69", "Mo 4.49 6.67 9.69", "Mo 9.94 2.22 9.69", "Mo 5.50 4.45 8.42", "Mo 5.50 0.00 8.42", "Mo 0.06 8.89 8.42", "Mo 0.06 4.45 8.42", "Mo 2.75 4.45 8.36", "Mo 8.20 4.45 8.36", "Mo 8.20 0.00 8.36", "Mo 2.75 0.00 8.36", "Mo 9.10 2.22 7.17", "Mo 3.65 2.22 7.17", "Mo 9.10 6.67 7.17", "Mo 3.65 6.67 7.17", "Mo 6.37 2.22 7.16", "Mo 6.37 6.67 7.16", "Mo 0.92 6.67 7.16", "Mo 0.92 2.22 7.16"]}, "notes_on_the_results": {"doubts": ["It's magnetic in r²SCAN+rVV10 (0.9 μB over all atoms) but hardly or not at all in RPBE, so that may be r²SCAN's known excess of magnetism.", "Of the starting surface: It's magnetic in r²SCAN+rVV10 (1.5 μB over all atoms) but hardly or not at all in RPBE, so that may be r²SCAN's known excess of magnetism."]}, "run_times": ["r²SCAN+rVV10 relaxation of the starting surface in our DFT code, with other functionals' single points (64 atoms): 2,673 s on 32 vCPUs (AMD EPYC).", "r²SCAN+rVV10 relaxations of a gas in our DFT code, with other functionals' single points, 5 runs (1 to 2 atoms): 29 to 924 s each on 8 vCPUs (AMD EPYC).", "relaxations with the treatment undone, on the learned potential PET-MAD-S (1.6): 40 s on 32 vCPUs (AMD EPYC 9755).", "r²SCAN+rVV10 relaxations of the surfaces that products leave behind, in our DFT code, with other functionals' single points, 2 runs (63 to 67 atoms): 2,198 to 5,091 s each on 32 vCPUs (AMD EPYC, Intel Xeon).", "basin hopping on the learned potentials PET-MAD-XS and PET-MAD-S (1.6), 2 runs (68 atoms): 440 to 780 s each on 16 vCPUs (AMD EPYC).", "r²SCAN+rVV10 relaxations of a coverage's candidates in our DFT code, with other functionals' single points (68 atoms): 16,585 s on 32 vCPUs (Intel Xeon).", "relaxations with a learned potential, and not DFT, 2 runs (68 atoms): 1 s each on one shared H100."]}